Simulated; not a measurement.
{"formula": "K2LiScP2", "space_group": "Ibam", "property": "Bader charges", "method": {"name": "r²SCAN+rVV10, with Bader's analysis of the density", "program": "our DFT code", "known_error": "In our tests on over 100 crystals, our DFT code's and VASP's mean charges of an element differed by 0.01 e in the median, and by about 0.3 e at most, in perchlorates, where our DFT code's match a calculation with all the electrons."}, "notes": ["A Bader charge is not an oxidation state: in a salt it's usually smaller, and in an alloy it also counts how the atoms share the space.", "Our own script averages the atoms' charges, and gives any maximum of the density on a bond between two like atoms of a non-metal or metalloid to those atoms.", "The remaining notes are on the crystal's structure and ground state.", "The gap in r²SCAN+rVV10 is typically 20 to 30% too narrow, by our tests."], "values": {"mean_charges_e": {"K": 0.75, "Li": 0.87, "Sc": 1.64, "P": -2.0}, "mean_basin_volumes_Å3": {"K": 23.1, "Li": 4.0, "Sc": 12.0, "P": 44.2}}, "structure": {"cell": {"a": 6.419, "b": 14.464, "c": 6.493}, "sites": [["K", "8j", 0.2118, 0.1794, 0], ["Li", "4a", 0, 0, 0.25], ["Sc", "4b", 0.5, 0, 0.25], ["P", "8j", 0.2343, 0.4095, 0]], "relaxed_in": "r²SCAN+rVV10", "starting_structure": "a calculated one from the Open Quantum Materials Database"}, "ground_state": {"method": "r²SCAN+rVV10", "program": "our DFT code", "energy_above_hull_meV_per_atom": 0, "magnetic_order": "none"}, "run_times": {"this_property": ["Our DFT code, r²SCAN+rVV10 single point with Bader charges (12 atoms, 128 k-points): 22 s on 4 vCPUs (Intel Xeon)."]}}